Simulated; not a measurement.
{"formula": "BaSmCuO2(BO3)", "space_group": "P4bm", "property": "Bader charges", "method": {"name": "r²SCAN+U (U = 3 eV on Cu), with Bader's analysis of the density", "program": "our DFT code", "known_error": "In our tests on ten compounds of lanthanides with 4f in the core, our DFT code's charge on the lanthanide was 0.03 to 0.08 e higher than VASP's, and no other element's differed by more."}, "notes": ["Sites are numbered by element in the order of the structure's list, and are given only where an element's atoms differ by 0.05 e or more.", "A Bader charge is not an oxidation state: in a salt it's usually smaller, and in an alloy it also counts how the atoms share the space.", "Our own script averages the atoms' charges, and gives any maximum of the density on a bond between two like atoms of a non-metal or metalloid to those atoms.", "The remaining notes are on the crystal's structure and ground state.", "Sm is calculated as trivalent, with its 4f electrons held in the core, so their moment and levels are left out. Its PAW file is pslibrary's, regenerated with an added f projector that was set by agreement with VASP.", "Sm's empty 4f level may really lie below the conduction band, and narrow the gap.", "In our tests on ten oxides and oxychlorides of divalent Cu, the gap in r²SCAN with a U missed measured ones by 0.4 eV on average, and was from 1.0 too narrow to 0.4 too wide.", "r²SCAN+U can choose the wrong magnetic order, or give one to a crystal that really has none."], "structure": {"cell": {"a": 5.496, "c": 7.44}, "sites": [["Ba", "2a", 0, 0, 0], ["Sm", "2a", 0, 0, 0.4926], ["Cu", "2b", 0.5, 0, 0.2732], ["B", "2b", 0.5, 0, 0.7559], ["O", "2b", 0.5, 0, 0.9422], ["O", "4c", 0.156, 0.656, 0.6672], ["O", "4c", 0.2526, 0.7526, 0.2911]], "relaxed_in": "r²SCAN+U (U = 3 eV on Cu)", "starting_structure": "a calculated one from the Materials Project"}, "values": {"mean_charges_e": {"Ba": 1.59, "Sm": 2.23, "Cu": 1.13, "B": 2.41, "O": -1.47}, "charges_of_unlike_sites_e": {"O1": -1.59, "O2": -1.58, "O3": -1.3}, "mean_basin_volumes_Å3": {"Ba": 22.1, "Sm": 14.6, "Cu": 9.7, "B": 1.4, "O": 12.9}}, "ground_state": {"method": "r²SCAN+U", "program": "our DFT code", "energy_above_hull_meV_per_atom": 0, "magnetic_order_without_4f_moments": "antiferromagnetic"}, "run_times": {"this_property": ["Our DFT code, r²SCAN+U single point with Bader charges (18 atoms, 245 k-points, spin-polarised): 31 s on 16 vCPUs (AMD EPYC)."]}}